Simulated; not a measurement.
{"formula": "CaCrAs2", "space_group": "R-3m", "property": "magnetic ground state among collinear orders", "method": {"name": "r²SCAN", "program": "dft", "known_error": "On metals of V to Ni other than oxides and halides in our tests, it told rightly whether a magnet has a net moment or is an antiferromagnet in 82 of 96, made strong magnets' net moments 14% too large on average, and gave moments to 13 of 22 that have no magnetic order. Its competing phases and elements may have used any of our builds. Put on one zero, their energies agreed within 0.13 meV per atom in nine of ten, but about one magnetic run in fifty ended in another state."}, "notes": ["The moments are spins alone, and a site's is that within a sphere whose radius is about 0.4 of its atom's shortest bond.", "r²SCAN puts the magnetic metals Cr, Fe and Co too low in energy beside many of their compounds, so one that has been made can seem unstable, most of all where that element is among its competing phases.", "Plain r²SCAN's moments in the antiferromagnetic metals that we tested were about right where the measured ones are large, but 1 to 2 μB too high where those are about 2 μB or less. Plain r²SCAN also gives moments, small or large, to many metals that have no magnetic order."], "caution": "Some of these results are doubtful; see the notes after them.", "values": {"magnetic_order": "antiferromagnetic", "kind_of_order_is_decided_in_this_method": false, "net_moment_μB_per_formula_unit": 0.0, "site_moments_μB": {"Cr": [2.9, -2.9], "As": [0.19, -0.19]}, "list_of_orders": [{"order": "parallel spins", "energy_meV_per_magnetic_atom": 0}, {"order": "the ground state's order (spins opposed in none of the Cr–Cr pairs at 3.85 Å, none at 6.67 Å and all at 6.81 Å)", "energy_meV_per_magnetic_atom": 3.8}, {"order": "spins opposed in 1/3 of the Cr–Cr pairs at 3.85 Å, 2/3 at 6.67 Å and 1/6 at 6.81 Å", "energy_meV_per_magnetic_atom": 71}, {"order": "spins opposed in 2/3 of the Cr–Cr pairs at 3.85 Å, 1/3 at 6.67 Å and 1/3 at 6.81 Å", "energy_meV_per_magnetic_atom": 112}]}, "structure": {"cell": {"a": 3.867, "c": 19.146}, "sites": [["Ca", "3a", 0, 0, 0], ["Cr", "3b", 0, 0, 0.5], ["As", "6c", 0, 0, 0.2328]], "relaxed_in": "r²SCAN", "starting_structure": "a calculated one from the Alexandria database"}, "ground_state": {"method": "r²SCAN", "program": "dft", "energy_above_hull_meV_per_atom": 77}, "notes_on_the_results": {"notes": ["By their coarse meshes of k-points, the list's energies can be several meV off.", "The magnetic order is undecided, since the lowest states are too close to rank with confidence. One of them has a net moment of 2.5 μB per formula unit, and the values are for another. Spins are parallel out to 6.70 Å, and opposed in all of the Cr–Cr pairs at 6.76 Å and in none at 7.73 Å. The spins form alternating (001) layers, 6.4 Å apart.", "This is the lowest state found from eight collinear starts. The list's distances and energies, per Cr, are from rougher runs with fewer k-points, on the structure relaxed from parallel spins. With the two compared states relaxed and with the full k-points, this state lies 3.8 meV per Cr below parallel spins. The list leaves out further states, from +114 up."]}}